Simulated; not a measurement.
{"material": "Pb(111) on TaSi₂(0001) (C40 structure)", "family": "metal films on silicides and a germanide", "design": {"metal": "Pb(111)", "substrate": "TaSi2(0001)"}, "interface": "Pb(111) on TaSi₂(0001) (C40 structure)", "metal_structure": "fcc", "model": "A clean film on a clean face, at 0 K. It is strained to a common cell with at least six of its atoms to a layer, and never to a smaller one or a multiple of that, even where the two lattices match, so it usually meets the face at many different sites. The work of adhesion is the work to part them, or twice the metal's surface energy if that is less. The contact angle follows from it by the Young–Dupré equation.", "method": "r²SCAN+rVV10 with PAW at 450 eV, in the DFT code. The learned potential PET-MAD searched for the face's reconstruction and the film's placing, and DFT relaxed the lowest that it found, with the ceramic's lower half held and the film's outer layers rigid. There is no dipole correction. Each material's crystal and surface energy, and an insulator's band edges, were calculated once beforehand, and aren't among this design's timed runs.", "check_against_measurements": {"summary": "No measurement of wetting was found for these crystals, so the values are unchecked. On insulating oxides and halides, the same method's changes were 0.73 J/m² off, against 0.84 for predicting none.", "properties": {}}, "known_limit": "The work to part is the strained film's, while the metal's surface energy is the unstrained one. The contact angle, the cap on the work of adhesion and any interface energy therefore mix the two, and may be biased where the strain changes the film's area by over 5%, as it does in this cell. The size of that bias wasn't calculated.", "work_of_adhesion_J_per_m2": 0.93, "work_to_part_J_per_m2": 1.76, "work_to_part_before_sides_relax_J_per_m2": 2.02, "work_to_part_by_PET_MAD_J_per_m2": 1.31, "given_back_as_sides_relax_J_per_m2": {"film": 0.18, "ceramic": 0.07}, "contact_angle_degrees": 0, "metal_surface_energy_J_per_m2": 0.47, "ceramic_surface_energy_mean_of_both_faces_J_per_m2": 2.76, "first_layer_above_highest_ceramic_atom_angstrom": 2.46, "first_layer_to_nearest_ceramic_atom": {"Pb–Ta": {"least_angstrom": 2.91, "mean_angstrom": 3.13, "film_atoms": 7, "film_atoms_near_the_least": 5, "near_means_within_angstrom": 0.35}, "Pb–Si": {"least_angstrom": 2.73, "mean_angstrom": 2.96, "film_atoms": 7, "film_atoms_near_the_least": 5, "near_means_within_angstrom": 0.35}}, "in_the_top_angstrom_of_a_cell_of_the_bare_face": "2 Si and 1 Ta", "area_angstrom2": 78.7, "film_principal_strains": [0.0286, 0.0286], "angle_as_laid_between_film_shortest_in_plane_bond_and_face_shortest_repeat_degrees": 19.1, "k_mesh": [3, 3, 1], "crystals": ["TaSi₂ is indexed in P6422, with a = 4.767 Å, c = 6.556 Å, as DFT relaxed it. It started from the Crystallography Open Database's entry 1532207, which PET-MAD relaxed first."], "structure_relaxed_by_PET_MAD": {"cell_angstrom": [[9.533, 0.0, 0.0], [-4.767, 8.256, 0.0], [0.0, 0.0, 33.31]], "elements": ["Ta", "Ta", "Ta", "Ta", "Si", "Si", "Si", "Si", "Si", "Si", "Si", "Si", "Ta", "Ta", "Ta", "Ta", "Si", "Si", "Si", "Si", "Si", "Si", "Si", "Si", "Ta", "Ta", "Ta", "Ta", "Si", "Si", "Si", "Si", "Si", "Si", "Si", "Si", "Ta", "Ta", "Ta", "Ta", "Si", "Si", "Si", "Si", "Si", "Si", "Si", "Si", "Ta", "Ta", "Ta", "Ta", "Si", "Si", "Si", "Si", "Si", "Si", "Si", "Si", "Ta", "Ta", "Ta", "Ta", "Si", "Si", "Si", "Si", "Si", "Si", "Si", "Si", "Pb", "Pb", "Pb", "Pb", "Pb", "Pb", "Pb", "Pb", "Pb", "Pb", "Pb", "Pb", "Pb", "Pb", "Pb", "Pb", "Pb", "Pb", "Pb", "Pb", "Pb", "Pb", "Pb", "Pb", "Pb", "Pb", "Pb", "Pb"], "positions_angstrom": [[2.385, 0.001, 5.676], [0.001, 4.129, 5.676], [7.151, 0.001, 5.676], [4.768, 4.129, 5.676], [0.022, 1.412, 5.501], [-2.362, 5.54, 5.501], [4.788, 1.412, 5.501], [2.405, 5.54, 5.501], [2.365, 2.716, 5.5], [-0.019, 6.844, 5.5], [7.131, 2.716, 5.5], [4.748, 6.844, 5.5], [-1.191, 2.064, 7.782], [-3.574, 6.192, 7.782], [3.576, 2.064, 7.782], [1.192, 6.192, 7.782], [1.261, 3.483, 7.76], [-1.122, 7.611, 7.76], [6.027, 3.483, 7.76], [3.644, 7.611, 7.76], [1.124, 0.645, 7.76], [-1.26, 4.773, 7.76], [5.89, 0.645, 7.76], [3.507, 4.773, 7.76], [1.192, 2.064, 9.962], [-1.192, 6.192, 9.962], [5.958, 2.064, 9.962], [3.575, 6.192, 9.962], [3.632, 0.655, 9.962], [1.249, 4.783, 9.962], [8.399, 0.655, 9.962], [6.016, 4.783, 9.962], [-1.249, 3.473, 9.962], [-3.632, 7.601, 9.962], [3.518, 3.473, 9.962], [1.134, 7.601, 9.962], [2.379, -0.0, 12.158], [-0.007, 4.128, 12.154], [7.145, -0.001, 12.157], [4.765, 4.126, 12.155], [0.002, 1.312, 12.152], [-2.382, 5.441, 12.151], [4.772, 1.311, 12.15], [2.382, 5.444, 12.143], [2.381, 2.811, 12.143], [-0.01, 6.944, 12.149], [7.143, 2.814, 12.151], [4.76, 6.942, 12.152], [-1.202, 2.06, 14.324], [-3.575, 6.195, 14.324], [3.577, 2.064, 14.316], [1.18, 6.189, 14.312], [1.252, 3.447, 14.31], [-1.136, 7.586, 14.344], [6.017, 3.476, 14.347], [3.629, 7.607, 14.337], [1.128, 0.65, 14.342], [-1.259, 4.78, 14.348], [5.893, 0.669, 14.343], [3.505, 4.807, 14.312], [1.25, 2.042, 16.477], [-1.17, 6.17, 16.5], [5.923, 2.082, 16.497], [3.501, 6.211, 16.47], [3.616, 0.632, 16.526], [1.203, 4.722, 16.483], [8.358, 0.646, 16.545], [5.82, 4.8, 16.51], [-1.058, 3.454, 16.514], [-3.612, 7.604, 16.549], [3.552, 3.533, 16.495], [1.14, 7.626, 16.527], [7.406, 7.564, 19.163], [4.394, 6.201, 19.283], [10.496, 5.838, 19.024], [5.103, 10.27, 19.268], [11.61, 8.946, 19.188], [2.378, 12.384, 18.962], [8.561, 10.663, 19.043], [10.314, 7.204, 22.149], [7.001, 5.929, 22.164], [13.093, 4.691, 22.067], [7.62, 9.494, 22.194], [4.254, 8.283, 22.044], [4.938, 11.935, 22.053], [11.043, 10.688, 22.139], [12.374, 6.755, 24.95], [8.97, 5.576, 24.95], [5.565, 4.396, 24.95], [9.65, 9.114, 24.95], [6.246, 7.935, 24.95], [6.927, 11.473, 24.95], [3.522, 10.293, 24.95], [8.289, 7.542, 27.81], [4.884, 6.362, 27.81], [11.012, 5.183, 27.81], [5.565, 9.9, 27.81], [11.693, 8.721, 27.81], [2.841, 12.259, 27.81], [8.97, 11.08, 27.81]]}, "structure_relaxed_by_DFT": {"cell_angstrom": [[9.533, 0.0, 0.0], [-4.767, 8.256, 0.0], [0.0, 0.0, 33.31]], "elements": ["Ta", "Ta", "Ta", "Ta", "Si", "Si", "Si", "Si", "Si", "Si", "Si", "Si", "Ta", "Ta", "Ta", "Ta", "Si", "Si", "Si", "Si", "Si", "Si", "Si", "Si", "Ta", "Ta", "Ta", "Ta", "Si", "Si", "Si", "Si", "Si", "Si", "Si", "Si", "Ta", "Ta", "Ta", "Ta", "Si", "Si", "Si", "Si", "Si", "Si", "Si", "Si", "Ta", "Ta", "Ta", "Ta", "Si", "Si", "Si", "Si", "Si", "Si", "Si", "Si", "Ta", "Ta", "Ta", "Ta", "Si", "Si", "Si", "Si", "Si", "Si", "Si", "Si", "Pb", "Pb", "Pb", "Pb", "Pb", "Pb", "Pb", "Pb", "Pb", "Pb", "Pb", "Pb", "Pb", "Pb", "Pb", "Pb", "Pb", "Pb", "Pb", "Pb", "Pb", "Pb", "Pb", "Pb", "Pb", "Pb", "Pb", "Pb"], "positions_angstrom": [[2.385, 0.001, 5.676], [0.001, 4.129, 5.676], [7.151, 0.001, 5.676], [4.768, 4.129, 5.676], [0.022, 1.412, 5.501], [-2.362, 5.54, 5.501], [4.788, 1.412, 5.501], [2.405, 5.54, 5.501], [2.365, 2.716, 5.5], [-0.019, 6.844, 5.5], [7.131, 2.716, 5.5], [4.748, 6.844, 5.5], [-1.191, 2.064, 7.782], [-3.574, 6.192, 7.782], [3.576, 2.064, 7.782], [1.192, 6.192, 7.782], [1.261, 3.483, 7.76], [-1.122, 7.611, 7.76], [6.027, 3.483, 7.76], [3.644, 7.611, 7.76], [1.124, 0.645, 7.76], [-1.26, 4.773, 7.76], [5.89, 0.645, 7.76], [3.507, 4.773, 7.76], [1.192, 2.064, 9.962], [-1.192, 6.192, 9.962], [5.958, 2.064, 9.962], [3.575, 6.192, 9.962], [3.632, 0.655, 9.962], [1.249, 4.783, 9.962], [8.399, 0.655, 9.962], [6.016, 4.783, 9.962], [-1.249, 3.473, 9.962], [-3.632, 7.601, 9.962], [3.518, 3.473, 9.962], [1.134, 7.601, 9.962], [2.388, -0.005, 12.151], [-0.0, 4.131, 12.149], [7.154, 0.0, 12.151], [4.774, 4.121, 12.148], [0.009, 1.314, 12.154], [-2.375, 5.44, 12.159], [4.782, 1.308, 12.152], [2.391, 5.44, 12.144], [2.384, 2.811, 12.144], [-0.008, 6.943, 12.152], [7.148, 2.812, 12.159], [4.765, 6.938, 12.155], [-1.186, 2.06, 14.348], [-3.568, 6.192, 14.35], [3.591, 2.065, 14.316], [1.19, 6.189, 14.315], [1.272, 3.456, 14.312], [-1.13, 7.59, 14.355], [6.04, 3.48, 14.363], [3.643, 7.609, 14.343], [1.136, 0.643, 14.344], [-1.263, 4.773, 14.364], [5.91, 0.662, 14.353], [3.51, 4.797, 14.314], [1.284, 2.042, 16.456], [-1.157, 6.171, 16.496], [5.95, 2.078, 16.491], [3.507, 6.214, 16.455], [3.655, 0.638, 16.559], [1.218, 4.719, 16.503], [8.429, 0.647, 16.597], [5.756, 4.792, 16.589], [-0.964, 3.457, 16.583], [-3.632, 7.605, 16.594], [3.572, 3.533, 16.513], [1.132, 7.614, 16.557], [7.442, 7.594, 19.05], [4.355, 6.252, 19.252], [10.524, 5.849, 18.977], [5.309, 10.241, 19.265], [11.702, 8.886, 19.041], [2.412, 12.369, 18.839], [8.65, 10.639, 18.981], [10.259, 7.208, 22.078], [6.955, 5.941, 22.088], [13.08, 4.743, 22.07], [7.612, 9.478, 22.083], [4.156, 8.374, 21.975], [4.865, 11.91, 22.044], [10.999, 10.65, 22.075], [12.339, 6.761, 24.762], [8.934, 5.581, 24.762], [5.53, 4.402, 24.762], [9.616, 9.119, 24.762], [6.211, 7.94, 24.762], [6.892, 11.478, 24.762], [3.487, 10.299, 24.762], [8.254, 7.547, 27.622], [4.849, 6.368, 27.622], [10.977, 5.188, 27.622], [5.53, 9.906, 27.622], [11.658, 8.726, 27.622], [2.806, 12.265, 27.622], [8.935, 11.085, 27.622]]}, "work_of_adhesion_is_capped": "The calculated work to part is larger than the metal's own work of cohesion, so the work of adhesion is the latter. The work to part is the interface's, and a margin of under about 0.1 J/m² doesn't settle which would break first.", "run_times": ["search of a film's placings with PET-MAD (100 atoms): 75 s on 16 vCPUs (AMD EPYC).", "r²SCAN+rVV10 relaxation of a slab, 5 runs (28 to 100 atoms): 44 to 175 s each on 16 vCPUs (AMD EPYC, Intel Xeon)."]}